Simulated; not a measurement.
{"formula": "Cs2CdCl4", "space_group": "I4/mmm", "property": "dielectric response", "method": {"name": "r²SCAN perturbation theory for the field, and r²SCAN+rVV10 finite displacements for the vibrations, at 0 K", "program": "dft", "known_error": "In our tests against measurements, in r²SCAN, electronic permittivities of main-group and closed-shell compounds were typically 4% too high (65 crystals), and static ones under 20 were 4% off (85, mostly measured at room temperature)."}, "notes": ["The indices and the reflectance, at normal incidence, hold well below the gap and above the vibrations, and the polarisability is by Clausius and Mossotti's relation. A single permittivity is a mean over directions, and the single index and the reflectance follow from the mean electronic permittivity. The principal indices are listed lowest first, and the birefringence is their spread.", "Tensors have x along a and y in the plane of a and b, and a Born tensor is that of the atom at its site's listed position, with a row for each direction of the field. An element's sites are numbered in the structure's order.", "The listed frequencies are harmonic, at Γ and transverse, with each degenerate set given once. Stability away from Γ wasn't calculated.", "The remaining notes are on the crystal's structure and ground state.", "The gap of a halide in r²SCAN+rVV10 is typically 25 to 35% too narrow, by our tests."], "caution": "The crystal's structure or ground state is in some doubt; see the notes after the results.", "values": {"static_permittivity": 6.81, "electronic_permittivity": 2.78, "ionic_permittivity": 4.02, "refractive_index": 1.67, "principal_refractive_indices": [1.655, 1.674, 1.674], "birefringence": 0.02, "reflectance_below_the_gap": 0.063, "electronic_polarisability_Å3_per_formula_unit": 20.5, "static_permittivity_tensor": [[7.63, 0, 0], [0, 7.63, 0], [0, 0, 5.15]], "electronic_permittivity_tensor": [[2.8, 0, 0], [0, 2.8, 0], [0, 0, 2.74]], "born_charges_e": [{"site": "Cs", "mean": 1.28, "tensor": [[1.27, 0, 0], [0, 1.27, 0], [0, 0, 1.32]]}, {"site": "Cd", "mean": 2.47, "tensor": [[2.61, 0, 0], [0, 2.61, 0], [0, 0, 2.18]]}, {"site": "Cl1", "mean": -1.29, "tensor": [[-1.01, 0, 0], [0, -2.04, 0], [0, 0, -0.81]]}, {"site": "Cl2", "mean": -1.23, "tensor": [[-1.05, 0, 0], [0, -1.05, 0], [0, 0, -1.6]]}], "infrared_active_frequencies_cm-1": [55, 82, 89, 110, 126, 211, 249], "permittivity_that_each_adds": [0.33, 0.17, 1.6, 1.04, 0.4, 0.23, 0.25], "other_optical_frequencies_cm-1": [45, 75, 92, 108, 201], "highest_polar_longitudinal_frequency_cm-1": 269}, "structure": {"cell": {"a": 5.232, "c": 16.853}, "sites": [["Cs", "4e", 0, 0, 0.358], ["Cd", "2a", 0, 0, 0], ["Cl", "4c", 0, 0.5, 0], ["Cl", "4e", 0, 0, 0.1545]], "relaxed_in": "r²SCAN+rVV10", "starting_structure": "a measured one from the Crystallography Open Database"}, "ground_state": {"method": "r²SCAN+rVV10", "program": "dft", "energy_above_hull_meV_per_atom": 0, "magnetic_order": "none"}, "notes_on_the_results": {"notes": ["Of the 4.02 that the ions add to the mean permittivity, 1.60 comes from the vibration at 89 cm⁻¹ (kinetic energy 80% Cl and 19% Cd), 1.04 from that at 110 cm⁻¹ (89% Cl) and 0.40 from that at 126 cm⁻¹ (79% Cl and 16% Cd). The lowest vibration that adds 0.1 or more is at 55 cm⁻¹ (44% Cd, 41% Cs and 15% Cl), and adds 0.33. The polar vibrations' mean frequency, weighted by what each adds and taken over inverse squares, is 94 cm⁻¹.", "The lowest optical vibration's kinetic energy is 96% Cs, and the highest one's 89% Cl and 11% Cd.", "The structure's symmetry forbids piezoelectricity.", "The remaining notes are on the crystal's structure and ground state.", "Learned potentials relaxed some other structures of this formula and put them higher, and DFT didn't calculate them, so one may still be lower."]}, "run_times": {"this_property": ["r²SCAN+rVV10 finite-difference Γ-point phonons with their ground state (7 atoms, 36 k-points): 15 s on 16 vCPUs (AMD EPYC).", "r²SCAN DFPT permittivity and Born charges with their ground state (7 atoms, 36 k-points, further k-points of its own for the field's response): 17 s on 4 vCPUs (AMD EPYC).", "Together these used 5.1 vCPU-minutes."]}}